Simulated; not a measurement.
{"material": "amorphous SiO₂/largely crystalline HfO₂ with an oxide layer of 50% Sn and 50% W, at 10.9×10¹⁴ cations/cm²", "family": "thinner and thicker dipole layers between amorphous silica and largely crystalline hafnia", "design": {"dopant": "W", "codopant": "Sn", "share": 50, "cations": 12}, "added_cations_1e14_per_cm2": {"Sn": 5.44, "W": 5.44}, "method": "Learned potentials made this structure. NEP89 quenched the two films, and PET-MAD relaxed them, and then, with every mass set to 25 u, melted the middle of the stack at 5000 K, held it at 3200 K for 4.5 ps, cooled it to 1400 K in 9 ps and then to 100 K, and relaxed it. r²SCAN at 500 eV (PAW, Γ point, dipole correction) then relaxed it for up to 12 steps, towards 0.12 eV/Å. Atoms tagged 0 stayed where the potentials put them, and those tagged 2 moved as one body. The undoped stacks' and crystalline oxides' values were calculated beforehand in the DFT code, with the same PAW files. A threshold shift is the vacuum step of a blank, which is the same stack with a layer of HfO₂, less this stack's. The blank's layer has as many cations as this one. What HSE06 adds to the blank is taken from a blank with eight. No cell was tested for whether bonds still join the silica to the hafnia.", "check_against_measurements": "At this dose the method failed its check. With La, Al and Y, mean shifts from the blank were 0.37 V off, where predicting no shift gives 0.29, though the three came out in the measured order. From the stack with no layer, which wasn't the check's zero, they were 0.20 V off. The measured values were interpolated or scaled from other doses, and the other elements and quantities are unchecked at this one. No measured shift was compared for Sn. No measured shift was compared for W.", "limits": "There is no silicon channel, gate metal or fixed charge, and the layer was put at the interface by hand. The potentials have no explicit long-range electrostatics. PET-MAD's energies favour large dipoles more than r²SCAN's do, so it probably exaggerates differences between layers. The slab's free faces can set its gap. The melt's height is fixed by an assumed volume for each oxide, which the added thickness mostly repeats.", "note": "This is one small glass. Its step scatters from glass to glass by 0.6 to 1.2 V, depending on the layer, so only the mean of many is a prediction. A state's shares are as the DFT code divides it among the atoms, and another division would give other shares.", "zero_of_the_shifts": "The blank only adds HfO₂ to HfO₂, which should shift nothing, yet its vacuum step lies 0.41 ± 0.05 V from that of the stack with no layer, for an unknown cause. So the zero of these shifts is unsure by about that much, and those from the blank were mostly more negative than the measured ones.", "threshold_shift_of_all_cells_V": {"mean": -0.424, "standard_error": 0.084, "cells": 115, "mean_from_the_stack_with_no_layer": -0.031}, "r2SCAN": {"vacuum_step_hafnia_less_silica_eV": -0.755, "slab_gap_eV": 2.262, "highest_filled_state_shares": {"O": 0.96, "Si": 0.0, "Hf": 0.04, "W": 0.0, "Sn": 0.0}, "lowest_empty_state_shares": {"O": 0.52, "Si": 0.03, "Hf": 0.01, "W": 0.09, "Sn": 0.34}, "threshold_shift_V": 0.661, "largest_force_left_eV_per_angstrom": 0.094, "dopants": {"Sn": {"effective_coordination_number": 4.8, "oxygen_bond_angstrom": 2.015, "share_of_its_oxygens_on_Si": 0.25, "share_of_its_oxygens_on_Hf": 0.5}, "W": {"effective_coordination_number": 4.55, "oxygen_bond_angstrom": 1.832, "share_of_its_oxygens_on_Si": 0.26, "share_of_its_oxygens_on_Hf": 0.44}}, "Si_O_Si_bridges": 41, "oxygens_on_one_Si": 14, "O_O_bonds": 0}, "HSE06_on_that_structure": {"vacuum_step_hafnia_less_silica_eV": -0.809, "slab_gap_eV": 3.31}, "structure_from_the_learned_potentials": {"cell_angstrom": [10.5, 10.5, 32.0], "elements": "O O O O Si O O Si O O O Si O O Si O O Si O O O O O O O O O O Si O Si O Si O O Si O Si O O O O Si O Si O O Si O O Si Si Si O O Si O O O O O Si Si O Si Si O Si Si Si O O O O O O O O O O O Hf Hf O Hf Hf O O O O O O O O O O O O O Hf O Hf O Hf O O O Hf O O O O Hf O O O O O Hf O Hf O Hf Hf Hf Hf Hf Hf Hf Hf O O O Hf Hf O O Hf O O O Hf O Hf W O Sn O O W W O O O O O O O O O O O O O O Sn Sn O O O O W Sn O O O O Sn O W Sn O O O O W", "tags": "101111010100111100110011010010011000100010010101010101110000000101001001112111112221212111222121222222121211122211112212112111112122122222221112111111111111111111111111111111111111111111", "positions_angstrom": [[1.162, 1.844, 10.054], [8.316, 8.392, 5.523], [5.542, 3.4, 11.285], [2.353, 0.98, 12.213], [2.46, 2.051, 11.036], [8.403, 4.663, 12.157], [6.318, 6.711, 5.344], [2.582, 4.696, 12.767], [1.421, 1.264, 5.598], [6.046, 0.849, 10.457], [6.534, 1.057, 6.023], [5.37, 5.598, 6.036], [4.041, 9.619, 10.207], [2.332, 4.267, 14.308], [9.143, 5.891, 16.242], [10.185, 2.797, 12.553], [9.181, 1.003, 5.664], [1.27, 0.757, 8.895], [8.241, 4.583, 16.355], [7.914, 2.248, 11.309], [0.269, 9.429, 5.799], [5.67, 9.144, 5.831], [8.21, 7.252, 12.328], [3.183, 7.564, 8.827], [2.613, 5.385, 7.639], [6.367, 5.888, 10.945], [7.86, 4.992, 8.201], [8.038, 2.604, 7.381], [5.053, 4.936, 11.13], [3.978, 0.631, 5.799], [2.709, 4.539, 6.255], [8.935, 6.199, 10.1], [2.749, 8.726, 9.858], [3.137, 3.019, 6.552], [5.168, 0.045, 8.097], [8.206, 8.943, 8.423], [1.489, 9.723, 9.502], [0.126, 0.5, 6.182], [1.202, 4.577, 5.663], [2.591, 0.856, 7.968], [2.412, 3.52, 11.659], [9.595, 8.329, 7.845], [6.825, 8.054, 6.106], [4.211, 5.195, 9.756], [2.78, 1.459, 6.467], [3.732, 1.711, 10.076], [8.992, 4.563, 5.861], [7.926, 5.979, 11.361], [10.44, 6.802, 5.871], [8.72, 0.329, 13.029], [10.389, 5.257, 6.344], [2.247, 0.28, 13.655], [3.793, 6.082, 8.48], [8.794, 6.928, 17.461], [9.595, 3.706, 10.018], [6.341, 2.009, 11.572], [3.939, 5.173, 5.367], [8.042, 10.459, 7.858], [7.034, 8.044, 7.735], [0.086, 0.824, 7.794], [4.993, 6.322, 7.437], [9.786, 8.22, 6.229], [7.77, 4.099, 6.851], [8.214, 9.043, 10.033], [9.235, 4.966, 9.07], [4.72, 0.461, 9.627], [6.305, 4.276, 6.192], [5.329, 0.082, 6.474], [9.075, 3.328, 11.516], [7.97, 1.132, 6.746], [10.423, 5.112, 7.978], [2.347, 7.903, 11.184], [8.135, 9.246, 15.186], [10.03, 3.52, 22.932], [5.771, 7.034, 26.601], [9.306, 7.628, 20.259], [5.963, 7.671, 15.516], [4.474, 3.462, 22.945], [1.061, 3.986, 17.981], [4.944, 6.911, 17.869], [8.534, 1.783, 24.839], [1.814, 8.78, 26.228], [4.4, 0.031, 25.128], [4.591, 10.471, 22.954], [9.647, 3.533, 25.128], [3.672, 5.269, 21.94], [5.812, 5.277, 24.645], [5.542, 9.232, 20.496], [1.531, 7.354, 18.378], [7.41, 3.742, 23.005], [8.213, 7.029, 26.654], [2.961, 0.03, 26.652], [3.285, 5.281, 24.84], [3.628, 5.57, 19.858], [0.52, 7.032, 26.6], [4.113, 1.636, 20.382], [5.771, 3.53, 26.603], [0.563, 8.779, 24.643], [2.962, 3.53, 26.656], [1.813, 5.28, 26.228], [8.212, 0.03, 26.652], [7.066, 8.779, 26.229], [3.193, 8.478, 16.503], [1.814, 1.778, 26.228], [5.481, 4.528, 20.918], [0.562, 5.281, 24.642], [0.676, 8.989, 21.204], [9.466, 8.782, 22.17], [4.526, 7.019, 22.837], [3.284, 1.782, 24.839], [8.536, 8.78, 24.839], [8.533, 5.282, 24.838], [5.212, 8.823, 16.981], [2.924, 2.856, 16.635], [4.5, 0.103, 17.93], [8.322, 10.058, 20.524], [8.212, 3.532, 26.655], [5.812, 1.772, 24.646], [7.472, 8.253, 19.961], [0.561, 1.772, 24.644], [0.851, 7.298, 20.251], [8.224, 1.695, 15.315], [7.064, 1.779, 26.23], [10.234, 3.723, 19.419], [7.392, 2.929, 16.957], [0.536, 5.242, 22.557], [8.874, 0.936, 19.226], [5.529, 0.572, 19.652], [4.399, 3.532, 25.132], [4.28, 1.355, 16.257], [2.962, 7.03, 26.653], [5.812, 8.778, 24.645], [2.005, 6.543, 21.779], [9.65, 0.031, 25.126], [7.064, 5.28, 26.23], [3.284, 8.78, 24.838], [0.521, 3.532, 26.597], [4.399, 7.032, 25.129], [5.772, 0.032, 26.601], [0.52, 0.031, 26.6], [0.251, 5.68, 16.16], [0.256, 1.694, 22.491], [10.293, 1.966, 20.421], [9.65, 7.031, 25.126], [1.783, 7.362, 16.538], [9.89, 6.968, 22.955], [5.52, 8.728, 22.534], [9.631, 0.137, 22.981], [6.598, 6.44, 19.842], [1.656, 4.045, 16.183], [7.101, 7.381, 14.16], [5.746, 2.53, 15.959], [1.748, 7.201, 14.56], [4.054, 5.302, 12.375], [6.644, 1.703, 21.159], [0.344, 8.428, 16.27], [0.082, 5.356, 20.507], [9.687, 10.263, 17.968], [6.038, 1.47, 13.061], [1.486, 5.885, 12.425], [8.663, 6.681, 14.88], [8.265, 3.908, 20.331], [0.33, 3.006, 15.494], [9.132, 2.704, 18.106], [7.382, 8.209, 22.083], [9.905, 1.74, 14.183], [7.03, 0.277, 14.303], [2.564, 9.206, 13.356], [7.001, 8.959, 18.055], [2.003, 1.006, 22.294], [6.318, 5.989, 13.592], [6.914, 3.471, 21.411], [3.771, 1.731, 22.326], [2.111, 4.02, 22.164], [10.449, 8.478, 12.535], [6.765, 9.017, 13.099], [0.766, 0.37, 14.285], [8.559, 9.195, 11.927], [5.589, 10.306, 15.627], [5.258, 5.588, 19.018], [8.943, 8.833, 16.898], [5.94, 4.177, 18.157], [7.0, 1.39, 18.461], [3.306, 0.91, 14.655], [2.646, 5.676, 16.535], [1.522, 7.731, 12.838]]}, "structure_after_r2SCAN": {"cell_angstrom": [10.5, 10.5, 32.0], "elements": "O O O O Si O O Si O O O Si O O Si O O Si O O O O O O O O O O Si O Si O Si O O Si O Si O O O O Si O Si O O Si O O Si Si Si O O Si O O O O O Si Si O Si Si O Si Si Si O O O O O O O O O O O Hf Hf O Hf Hf O O O O O O O O O O O O O Hf O Hf O Hf O O O Hf O O O O Hf O O O O O Hf O Hf O Hf Hf Hf Hf Hf Hf Hf Hf O O O Hf Hf O O Hf O O O Hf O Hf W O Sn O O W W O O O O O O O O O O O O O O Sn Sn O O O O W Sn O O O O Sn O W Sn O O O O W", "tags": "101111010100111100110011010010011000100010010101010101110000000101001001112111112221212111222121222222121211122211112212112111112122122222221112111111111111111111111111111111111111111111", "positions_angstrom": [[1.162, 1.834, 10.061], [8.316, 8.392, 5.523], [5.553, 3.397, 11.28], [2.389, 0.983, 12.206], [2.472, 2.048, 11.025], [8.41, 4.658, 12.147], [6.318, 6.711, 5.344], [2.588, 4.684, 12.755], [1.421, 1.264, 5.598], [6.046, 0.844, 10.465], [6.534, 1.057, 6.023], [5.37, 5.598, 6.036], [4.044, 9.617, 10.205], [2.348, 4.232, 14.282], [9.223, 5.879, 16.178], [10.199, 2.802, 12.543], [9.181, 1.003, 5.664], [1.27, 0.757, 8.895], [8.296, 4.584, 16.273], [7.928, 2.248, 11.284], [0.269, 9.429, 5.799], [5.67, 9.144, 5.831], [8.24, 7.244, 12.304], [3.191, 7.574, 8.795], [2.613, 5.385, 7.639], [6.374, 5.886, 10.951], [7.86, 4.992, 8.201], [8.038, 2.604, 7.381], [5.06, 4.933, 11.13], [3.978, 0.631, 5.799], [2.709, 4.539, 6.255], [8.943, 6.201, 10.09], [2.756, 8.725, 9.837], [3.137, 3.019, 6.552], [5.168, 0.045, 8.097], [8.206, 8.943, 8.423], [1.494, 9.722, 9.495], [0.126, 0.5, 6.182], [1.202, 4.577, 5.663], [2.591, 0.856, 7.968], [2.424, 3.519, 11.636], [9.595, 8.329, 7.845], [6.825, 8.054, 6.106], [4.218, 5.202, 9.756], [2.78, 1.459, 6.467], [3.737, 1.713, 10.056], [8.992, 4.563, 5.861], [7.937, 5.972, 11.349], [10.44, 6.802, 5.871], [8.764, 0.334, 12.98], [10.389, 5.257, 6.344], [2.304, 0.26, 13.639], [3.793, 6.082, 8.48], [8.902, 6.934, 17.385], [9.607, 3.709, 10.012], [6.359, 2.01, 11.566], [3.939, 5.173, 5.367], [8.042, 10.459, 7.858], [7.034, 8.044, 7.735], [0.086, 0.824, 7.794], [4.993, 6.322, 7.437], [9.786, 8.22, 6.229], [7.77, 4.099, 6.851], [8.232, 9.055, 10.035], [9.235, 4.966, 9.07], [4.726, 0.459, 9.627], [6.305, 4.276, 6.192], [5.329, 0.082, 6.474], [9.086, 3.326, 11.506], [7.97, 1.132, 6.746], [10.423, 5.112, 7.978], [2.355, 7.868, 11.146], [8.243, 9.233, 15.103], [10.371, 3.504, 22.876], [6.137, 7.025, 26.549], [9.586, 7.618, 20.217], [6.099, 7.666, 15.55], [4.984, 3.403, 22.824], [1.096, 3.982, 17.947], [5.104, 6.91, 17.903], [8.9, 1.773, 24.787], [2.18, 8.77, 26.175], [4.766, 0.022, 25.076], [4.88, 10.504, 22.901], [10.014, 3.524, 25.076], [4.026, 5.312, 21.961], [6.178, 5.268, 24.593], [5.81, 9.245, 20.464], [1.7, 7.318, 18.333], [7.754, 3.573, 23.111], [8.579, 7.02, 26.601], [3.328, 0.021, 26.6], [3.651, 5.272, 24.788], [3.899, 5.538, 19.89], [0.887, 7.023, 26.547], [4.286, 1.715, 20.353], [6.137, 3.521, 26.551], [0.93, 8.77, 24.59], [3.328, 3.521, 26.603], [2.179, 5.271, 26.175], [8.579, 0.021, 26.6], [7.432, 8.77, 26.177], [3.339, 8.43, 16.459], [2.18, 1.769, 26.176], [5.843, 4.75, 20.988], [0.928, 5.272, 24.589], [0.974, 8.947, 21.181], [9.762, 8.745, 22.14], [4.856, 7.057, 22.814], [3.651, 1.772, 24.787], [8.902, 8.77, 24.786], [8.899, 5.272, 24.785], [5.353, 8.81, 17.028], [2.945, 2.793, 16.601], [4.625, 0.079, 17.95], [8.633, 10.068, 20.441], [8.578, 3.523, 26.603], [6.178, 1.763, 24.593], [7.754, 8.271, 19.906], [0.927, 1.762, 24.591], [1.125, 7.262, 20.233], [8.265, 1.682, 15.28], [7.43, 1.769, 26.177], [10.298, 3.747, 19.452], [7.461, 2.935, 16.921], [0.9, 5.208, 22.535], [9.03, 0.959, 19.13], [5.683, 0.608, 19.659], [4.765, 3.522, 25.08], [4.332, 1.304, 16.266], [3.328, 7.021, 26.601], [6.179, 8.769, 24.593], [2.334, 6.508, 21.752], [10.016, 0.022, 25.074], [7.431, 5.271, 26.178], [3.651, 8.771, 24.786], [0.888, 3.523, 26.545], [4.766, 7.023, 25.076], [6.138, 0.022, 26.549], [0.887, 0.022, 26.547], [0.325, 5.654, 16.09], [0.496, 1.661, 22.416], [10.485, 1.968, 20.352], [10.016, 7.022, 25.074], [1.924, 7.326, 16.491], [10.234, 6.937, 22.902], [5.822, 8.775, 22.494], [9.914, 0.105, 22.934], [6.96, 6.449, 19.669], [1.691, 4.003, 16.174], [7.16, 7.373, 14.144], [5.773, 2.506, 15.996], [1.849, 7.174, 14.517], [4.064, 5.297, 12.375], [6.823, 1.686, 21.149], [0.485, 8.419, 16.257], [0.37, 5.324, 20.522], [9.778, 10.378, 17.754], [6.086, 1.472, 13.061], [1.487, 5.866, 12.401], [8.746, 6.674, 14.812], [8.408, 3.878, 20.463], [0.343, 2.98, 15.482], [9.169, 2.805, 18.12], [7.665, 8.216, 22.016], [9.953, 1.721, 14.16], [7.077, 0.262, 14.285], [2.596, 9.192, 13.3], [7.195, 8.97, 18.007], [2.245, 0.978, 22.212], [6.35, 5.987, 13.596], [7.064, 3.438, 21.574], [3.971, 1.778, 22.31], [2.54, 3.979, 22.283], [10.48, 8.482, 12.522], [6.792, 9.012, 13.078], [0.824, 0.364, 14.274], [8.584, 9.182, 11.928], [5.676, 10.283, 15.631], [5.523, 5.591, 19.037], [9.079, 8.836, 16.808], [6.104, 4.151, 18.159], [7.127, 1.372, 18.427], [3.38, 0.842, 14.646], [2.729, 5.623, 16.491], [1.553, 7.716, 12.805]]}, "run_times": ["melt and quench of 2 cells with the learned potential PET-MAD, 64 runs (186 atoms): 2,515 to 9,291 s each on 4 vCPUs (AMD EPYC, Intel Xeon).", "r²SCAN relaxation, 127 runs (186 atoms): 167 to 864 s each on 16 vCPUs (AMD EPYC, Intel Xeon).", "HSE06 single point, 4 runs (186 atoms): 613 to 890 s each on 16 vCPUs (AMD EPYC)."]}